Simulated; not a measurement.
{"formula": "GeSeS", "space_group": "Pmm2", "property": "band gap under pressure", "method": {"name": "r²SCAN+rVV10, from cells of slightly less and more volume with the shape and atoms relaxed, at 0 K", "program": "dft", "known_error": "In our tests of r²SCAN on nine mostly stiff crystals without moments, the gap's dE/d ln V was on average 1.0 eV from the measured one and its dE/dP 7 meV per GPa, though a soft crystal's error per GPa can be many times that."}, "notes": ["Its molecules, chains or layers are only weakly bound to one another, so the modulus, and any slope per GPa, is rough."], "caution": "The crystal's structure or ground state is in some doubt; see the notes after the results.", "values": {"gap_slope_with_pressure_meV_per_GPa": -63.4, "gap_slope_with_log_volume_eV": 1.43, "least_direct_gap_slope_with_log_volume_eV": 1.43, "hydrostatic_bulk_modulus_GPa": 22.6}, "structure": {"cell": {"a": 3.516, "b": 3.622, "c": 5.722}, "sites": [["Ge", "1a", 0, 0, 0], ["Se", "1b", 0, 0.5, 0.265], ["S", "1c", 0.5, 0, 0.7539]], "relaxed_in": "r²SCAN+rVV10", "starting_structure": "a calculated one from the Alexandria database"}, "ground_state": {"method": "r²SCAN+rVV10", "program": "dft", "energy_above_hull_meV_per_atom": 50, "band_gap_eV": 0.27, "magnetic_order": "none"}, "notes_on_the_results": {"notes": ["With 1% less and more volume (steps of 0.01 in ln V), and the shape and atoms relaxed, the pressure changes by +0.24 and −0.21 GPa, which is a bulk modulus of 22.6 GPa. Each 1% of volume changes a by 0.11%, b by 0.11% and c by 0.78%.", "The r²SCAN+rVV10 gap changes by −14 meV when squeezed and by +15 meV when stretched, so dE/d ln V is 1.43 eV and dE/dP is −63.4 meV per GPa.", "The gap stays direct, so the least direct gap has nearly the same slope.", "The remaining notes are on the crystal's structure and ground state.", "The crystal's relaxation began in space group P1 with 3 atoms in the primitive cell, and ended within 0.03 Å of the higher symmetry of space group Pmm2.", "In r²SCAN+rVV10, a gap as narrow as this crystal's is often half the real one, or less."]}, "run_times": {"this_property": ["r²SCAN+rVV10 relaxation in a fixed cell, 7 runs (3 atoms, 480 k-points): from 6 s (1 step) to 16 s (5 steps) on 16 vCPUs (AMD EPYC), summing to 74 s.", "r²SCAN+rVV10 single point with band energies, 2 runs (3 atoms, 288 k-points, bands at 481 k-points): 17 to 18 s each on 4 vCPUs (AMD EPYC).", "Together these used 22 vCPU-minutes."]}}